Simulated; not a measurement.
{"formula": "Gd2SnH2", "space_group": "I4/mmm", "property": "Mössbauer parameters", "of": {"nucleus": "155Gd"}, "method": {"name": "r²SCAN", "program": "dft", "known_error": "In our tests its isomer shifts missed 17 measured ones by 0.02 mm/s on average, of a range of 0.7."}, "notes": ["The parameters are for atoms at rest. Velocities are for the γ ray of 86.5 keV. The coupling is eQVzz, for the ground level's tabulated quadrupole moment Q of +1270 mb (Stone, IAEA, INDC(NDS)-0833, 2021).", "The isomer shift is against a source in SmPd₃, from the density at the nucleus by a straight line that is fitted to the measured shifts of 17 sites. Thirteen of those sites are in closely related silicides, and none is in an oxide. In our tests on three metals, Vzz was 0.4 to 1.6 times the measured one.", "Spin–orbit coupling is left out, which can move the gradients at and beside Gd and Sn. In our tests it moved some heavy elements' by next to nothing, and Bi's in Bi₂Se₃ by over half.", "The gradients are those of the magnetic state, whose order, uneven filling of the orbitals or slight distortion can give a site a gradient or an asymmetry that the structure's symmetry forbids.", "The remaining notes are on the crystal's structure and ground state.", "r²SCAN can choose the wrong magnetic order in a metal."], "caution": "The crystal's structure or ground state is in some doubt; see the notes after the results.", "structure": {"cell": {"a": 4.017, "c": 10.96}, "sites": [["Gd", "4e", 0, 0, 0.3476], ["Sn", "2a", 0, 0, 0], ["H", "4d", 0, 0.5, 0.25]], "relaxed_in": "r²SCAN", "starting_structure": "a calculated one, made by putting other elements into a structure from the Materials Project or the Crystallography Open Database and relaxing it with the learned potential PET-OMat"}, "values": {"sites": {"Gd": {"isomer_shift_mm_per_s": 0.52, "quadrupole_coupling_mm_per_s": 2.64, "Vzz_1e21_V_per_m2": 5.99, "asymmetry": 0.01, "Vzz_axis": "along c"}}}, "ground_state": {"method": "r²SCAN", "program": "dft", "energy_above_hull_meV_per_atom": 0, "magnetic_order": "antiferromagnetic"}, "notes_on_the_results": {"notes": ["No hyperfine field is given, since in our tests at Eu and Gd its contact part was 3 to 8 times the whole measured field.", "The remaining notes are on the crystal's structure and ground state.", "The crystal's relaxation moved far from the starting structure.", "In its magnetic order, a distortion strains the crystal by up to 0.2%, which is averaged out in the structure that is given."]}, "run_times": {"this_property": ["r²SCAN single point with electric field gradients, 2 runs (10 atoms, spin-polarised): 63 s (1,152 k-points) and 1.8 min (2,160 k-points) on 16 vCPUs (Intel Xeon)."]}}